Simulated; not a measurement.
{"formula": "EuSe", "space_group": "Fm-3m", "property": "the elastic constants, and the bulk, shear and Young's moduli, in HSE06+D3", "method": {"name": "small strains in HSE06, starting from the crystal as relaxed in HSE06+D3", "program": "dft", "run_in": "HSE06+D3", "as_run": ["The DFT code strained the relaxed crystal in HSE06+D3. Its stresses aren't corrected for its coarse k-mesh, since r²SCAN may not hold this insulator's state."], "in_general": "The crystal is relaxed in HSE06, with D3 dispersion if its ground state is in HSE06+D3 or has layers, chains or molecules, and strained slightly along each independent direction, in its magnetic order. Each cell's atoms are relaxed on a coarse k-mesh, and r²SCAN's change of stress on a fine one corrects for that, except in magnetic, correlated or nearly gapless insulators. The moduli are Hill's means at 0 K. The DFT code relaxes the crystal and each strained cell's atoms, and gives the stresses. Our own scripts combine them and fit the constants."}, "notes": ["The DFT code strained the relaxed crystal in HSE06+D3. Its stresses aren't corrected for its coarse k-mesh, since r²SCAN may not hold this insulator's state."], "structure": {"cell": {"a": 6.088}, "sites": [["Eu", "4a", 0, 0, 0], ["Se", "4b", 0.5, 0.5, 0.5]], "relaxed_in": "HSE06+D3", "starting_structure": "a measured one from the Crystallography Open Database"}, "values": {"bulk_modulus_in_HSE06+D3_in_GPa": 49, "shear_modulus_in_HSE06+D3_in_GPa": 34, "Young's_modulus_in_HSE06+D3_in_GPa": 84}, "notes_on_the_results": {"notes": ["Elastic constants in GPa (atoms relaxed under strains of about 1%): C₁₁ = 131, C₁₂ = 8.1, C₄₄ = 22.9.", "A polycrystal, by Hill's mean: bulk modulus 49.1 GPa, shear modulus 34.4 GPa, Young's modulus 83.7 GPa, Poisson's ratio 0.22."]}, "run_times": {"this_calculation": ["HSE06+D3 relaxation in a fixed cell for the elastic constants, 3 runs (2 atoms, 9×9×9 k-mesh, spin-polarised, 1 step): 50 to 82 s each on 16 vCPUs (Intel Xeon), summing to 3.5 min."]}}